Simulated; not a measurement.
{"formula": "RbMnCr2O8", "space_group": "P-1", "property": "magnetic ordering temperature, exchange couplings and magnons", "method": {"name": "r²SCAN+U (U = 1.7 eV on Mn and 1 eV on Cr) fit to collinear orders' energies, with a classical Monte Carlo", "program": "The DFT code and UppASD 6.0.2", "known_error": "On oxides and fluorides with a U it was mostly too low, and came within a quarter of the measured ordering temperature for 7 of 9 in our first test but only 1 of 11 in a second, where it gave 0.1 to 2 times the measured one, and it was far too high for a ferromagnetic iodide."}, "notes": ["The couplings are from the energies of collinear orders, with the relaxed crystal held. 14 runs were made, in cells of up to 24 atoms. The k-meshes have 24 to 36 points.", "The Curie–Weiss temperature is much rougher than an ordering temperature, and can have the wrong sign where couplings compete.", "A coupling's neighbours are the number of such pairs that an atom of its first site has, on average.", "With the same couplings, quantum spins S would have mean-field and Curie–Weiss temperatures (S + 1)/S times as large as these classical ones.", "With a U the couplings and magnons may still be too strong. Classical spins order too low, which can hide that in the temperature.", "The remaining notes are on the crystal's structure and ground state.", "In our tests on oxides, the gap in r²SCAN with a U missed measured ones by 0.5 eV on average, and was about as often too wide as too narrow.", "r²SCAN+U can choose the wrong magnetic order, or give one to a crystal that really has none."], "caution": "Some of these results are doubtful; see the notes after them.", "values": {"neel_temperature_K": null, "mean_field_temperature_K": 45, "curie_weiss_temperature_K": -49, "model_keeps_the_order": true, "magnon_bandwidth_meV": 6.0, "fastest_magnon_speed_km_per_s": 4.5, "mean_spins_with_what_they_induce_μB": {"Mn": 4.0}, "chief_couplings": [{"pair": "Mn–Mn", "distance_Å": 4.99, "neighbours": 2, "spins": "opposed", "J_meV": -0.36}, {"pair": "Mn–Mn", "distance_Å": 5.13, "neighbours": 2, "spins": "opposed", "J_meV": -5.68}, {"pair": "Mn–Mn", "distance_Å": 5.55, "neighbours": 2, "spins": "parallel", "J_meV": -0.28}]}, "structure": {"cell": {"a": 4.994, "b": 5.133, "c": 8.074, "alpha": 82.73, "beta": 85.32, "gamma": 66.44}, "sites": [["Rb", "1a", 0, 0, 0], ["Mn", "1b", 0, 0, 0.5], ["Cr", "2i", 0.3865, 0.3718, 0.3025], ["O", "2i", 0.2476, 0.7929, 0.6801], ["O", "2i", 0.2215, 0.2304, 0.4507], ["O", "2i", 0.2781, 0.7114, 0.3238], ["O", "2i", 0.3095, 0.3375, 0.1205]], "relaxed_in": "r²SCAN+U (U = 1.7 eV on Mn and 1 eV on Cr)", "starting_structure": "a calculated one from the Open Quantum Materials Database"}, "ground_state": {"method": "r²SCAN+U", "program": "dft", "energy_above_hull_meV_per_atom": 11, "magnetic_order": "antiferromagnetic"}, "notes_on_the_results": {"notes": ["They are fitted to E = −Σ J e·e over pairs of unit vectors, so a positive J favours parallel spins. There are 6 couplings, out to 9.1 Å, which take in those of longer bonds. Of the couplings, 3 are too small to tell from none, and taken as none. The fit has no separate term for one bond within that reach, at 8.47 Å, so its coupling is either missing or taken in by others. The fit misses the energies by 0.01 meV per spin, where those energies span 12 meV per spin.", "All of one atom's couplings add up to: Mn +11.5 meV. In such a sum each counts as positive where it favours this order. In the model, parallel spins lie 12 meV per spin above this order, with the structure held.", "In the model this order is stable against every small turn, so no spiral, canting or other order lies lower.", "In a classical Monte Carlo (UppASD) it orders at 4.9 K, against 45 K in mean field. In two directions or three the order has next to no stiffness against a slow twist, since its couplings are weak there, or cancel. The Monte Carlo's figure then rests on what little holds the order together, and on the shape of the sample that was simulated, so it isn't given as a value. Whether and where the real crystal orders would also depend on quantum fluctuations and on the anisotropy, which is left out.", "The magnons are from linear spin-wave theory without anisotropy. The long waves' speed in the slowest direction couldn't be settled."]}, "run_times": {"this_property": ["r²SCAN+U single point, 14 runs (24 atoms, spin-polarised): from 5 s (24 k-points) to 30 s (36 k-points) on 16 vCPUs, summing to 4.2 min.", "UppASD, classical Heisenberg Monte Carlo temperature scan with the model's ground state and spin waves (2 spins and 6 couplings per cell, supercells of some thousands of spins): 14 s on 16 vCPUs (Intel Xeon).", "Together these used 71 vCPU-minutes."]}}